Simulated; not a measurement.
{"formula": "VMnIr6", "space_group": "P4/mmm", "property": "optical response and colour of a metal", "method": {"name": "r²SCAN", "program": "dft", "known_error": "In our tests on 21 metals, its reflectance near 633 nm missed the measured one by 4 percentage points in the median, but by 19 to 28 in copper, TiN and AuAl₂, and in an earlier test by 38 in VN."}, "notes": ["The spectrum is that of independent particles, without local fields or spin–orbit coupling. The free electrons' damping isn't calculated, but taken as 0.1 eV. The transitions between bands are smeared by 0.1 eV, and their lifetimes, which would smooth peaks and dips, are left out.", "A reflectance is a flat surface's at normal incidence, and the colour is that of its mirror reflection in daylight. They and ε are means over polarisations. The film is free-standing and has that mean ε, and the sunlight is AM1.5G. The sphere is far smaller than the wavelength, and a value for a range is a mean over photon energy. The dip is the lowest clear local minimum from 390 to 750 nm, and its place is only rough.", "These are the figures of the magnetic order that is given, and can change much with that order. The plasma energy and colour can be far off if the moments are false.", "The lowest plasmon is taken as the first energy at which ε₁ rises through zero with an ε₂ under 2, or under 5 if that zero is sharp.", "The remaining notes are on the crystal's structure and ground state.", "r²SCAN can give a metal moments that are too large, or that the real one lacks, and can choose the wrong order."], "structure": {"cell": {"a": 5.398, "c": 3.811}, "sites": [["V", "1a", 0, 0, 0], ["Mn", "1c", 0.5, 0.5, 0], ["Ir", "2f", 0, 0.5, 0], ["Ir", "4k", 0.2471, 0.2471, 0.5]], "relaxed_in": "r²SCAN", "starting_structure": "a calculated one from the Alexandria database"}, "values": {"unscreened_plasma_energy_of_free_electrons_eV": 5.44, "least_unscreened_plasma_energy_over_polarisations_eV": 5.1, "polarisation_of_plasmon_and_onset": "none, as they are those of the mean ε", "lowest_plasmon_eV": null, "interband_onset_eV": null, "reflectance_percent": {"450 nm": 68, "550 nm": 68, "633 nm": 67, "650 nm": 67}, "permittivity_at_633_nm": {"ε1": -2.1, "ε2": 47}, "dip_in_reflectance": {"wavelength_nm": 720, "reflectance_percent": 67}, "interband_ε2": {"0.5 eV": 103, "0.75 eV": 66, "1 eV": 51, "1.25 eV": 51, "1.5 eV": 50, "2 eV": 46, "3 eV": 29, "5 eV": 8.7}, "plasmonic_quality_−ε1/ε2_at_633_nm": 0.04, "colour_CIELAB": {"L*": 86, "a*": 0, "b*": -1, "C*": 1}, "sunlight_absorbed_by_an_opaque_piece_percent": 30, "daylight_through_a_10_nm_film_percent": 8, "width_of_hyperbolic_range_eV": 0.0, "absorption_of_a_small_sphere_in_water_um2_per_um3": {"400 to 700 nm": 6.7, "700 to 1350 nm": 2.8}, "mean_interband_ε2_from_800_to_2500_nm": 60}, "ground_state": {"method": "r²SCAN", "program": "dft", "energy_above_hull_meV_per_atom": 9, "magnetic_order": "ferromagnetic"}, "notes_on_the_results": {"notes": ["The free electrons' plasma energy is 5.44 eV (5.6 across c and 5.1 along c). The mean ε₁ first rises through zero at 1.32 eV, but with an ε₂ of 51 that is too damped to count as a plasmon. The mean ε has no plasmon up to 24 eV.", "The mean ε₂ of the transitions between bands is already over 1 at 0.3 eV, the lowest energy that is looked at, so no onset is given.", "The absorption of a small sphere of it in water has no strong, clear peak between 0.5 and 5 eV, but rises to 47 μm² per μm³ by 5 eV. The sphere's plasmon needs ε₁ near −3.5 and a small ε₂.", "From 1.03 eV to 1.37 eV, ε₁ is negative for one polarisation and positive for another, and that is the widest of several such stretches. But to count as hyperbolic it has to be larger in size than ε₂ in both, and no such range is 0.05 eV wide. Within that stretch it comes nearest at 1.13 eV, where ε is −8.1 + 55i across c and 8.0 + 57i along c."]}, "run_times": {"this_property": ["r²SCAN single point with independent-particle optics (8 atoms, 896 k-points, 448-point k-mesh for the optics, 146 bands, k·p interpolation between the k-points, spin-polarised): 3.8 min on 4 vCPUs (AMD EPYC)."]}}